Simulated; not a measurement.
{"step": "CCHCHC* → CCHCC* + H*", "face": "Rh(211)", "about": "Part of a network of reactions for the thermal atomic layer deposition of Rh on itself. The slab was cut from the crystal at rev-vdW-DF2's lattice (a = 3.811 Å), and is 8.4 Å thick, with its lowest 50% of atoms held. It has (111) terraces three atoms wide, between (100) steps. In rev-vdW-DF2's tests of this slab with Cl, CO and an adatom, a finer k-mesh than the energies' moved an energy of adsorption by up to 0.02 eV (1.3%), a wider cell (where the site was the same) by 0.006 eV (0.4%), and more held layers by 0.03 eV (1.7%), where the percentages are of those energies' mean size. The clean slab has no moment in rev-vdW-DF2, but r²SCAN+rVV10 has a magnetic state that is 2 meV an atom lower, which isn't used.", "method": "Plane-wave PAW DFT in our DFT code. rev-vdW-DF2 made the structures and vibrations, from starts that learned potentials proposed, and r²SCAN+rVV10, optB88-vdW and RPBE are single points on those structures. optB88-vdW is close kin to rev-vdW-DF2, so their agreement shows little, and RPBE has no dispersion, so it binds large fragments too weakly. A star marks what is adsorbed. Each fragment is alone in its cell on a clean face, where a film that grows is crowded and rough. Energies are electronic, with no zero-point energy unless they say so. The slab is Rh72, with its lowest 36 atoms held, in a cell of 1.07 nm² by 25 Å, with a dipole correction. Its k-mesh is 2×2 shifted for structures and 3×3 for energies, which are extrapolated from a Gaussian smearing of 0.2 eV. Each energy had a search for lower electronic states. rev-vdW-DF2's also tested for a magnet, and the other methods have spin only where it found one. Wavenumbers are with the slab held still, so by the reduced mass the stretch of a bond to one of its atoms is too low, by up to about half where that atom is much the lighter. Reactants and products are each at their lowest found, and apart, from runs that aren't among those timed here. Atoms count as bonded within 1.22 times the sum of their covalent radii plus 0.1 Å, and hollows of different stacking aren't told apart.", "search": "The learned potential PET-MAD began 18 scans and 40 guesses with the bonds half made, and refined the lowest, which it also tried at 24 other places. Another learned potential climbed from 32 copies of the lowest tops. DFT tried 4 of the lowest paths, and a lower one may exist. Moves between sites and conformers are taken to be faster than the step. One calculator jumped between all these structures, which is the likely cause of any warning on its trajectory's energy.", "known_errors": ["Against 15 barriers of small molecules on Ru, Rh, Ir and NiAl, derived from measurements (three are those of functionals that match molecular beams, one of them RPBE), the mean absolute error was 0.41 eV (46% of the mean size) in rev-vdW-DF2, 0.50 (55%) in r²SCAN+rVV10, 0.35 (39%) in optB88-vdW and 0.16 (18%) in RPBE. On average rev-vdW-DF2 put the 7 from the gas 0.56 eV (77%) too low, the 5 splittings on the surface 0.29 eV (31%) too low and the 3 recombinations 0.28 eV (22%) too high. In rev-vdW-DF2, 29 differences between them of over 0.2 eV (0.87 on average) were 58% off, and 86% had the right sign. So rev-vdW-DF2 missed our pass mark (0.2 eV and 25%, with differences under 50% off and 85% right in sign). RPBE met it. Trends between faces are barely tested. No measured case had a halogen, a precursor or a large ligand, or was on Mo or a silicide.", "A random 162 steps were searched again on PET-MAD alone, about three times as hard and from another seed. In rev-vdW-DF2 its top was over 0.1 eV lower (about 14% of a typical barrier) in 24, and that much higher in 11. Only 10 of the lower ones were converged saddles that lead to the products, and those were at most 0.5 eV lower.", "As a test of the program alone, VASP made r²SCAN+rVV10 single points on the same structures for 1099 steps of smaller fragments without spin. Its barriers differed from our DFT code's by a mean 0.004 eV (0.6% of their mean size), and by at most 0.03."], "outcome": "The top is a saddle that was converged on DFT's forces, with a negative curvature along its mode. DFT relaxations from its two sides gave the structures before and after it. Those could stop at 0.05 eV/Å, so either may be a shelf and no true minimum.", "top_above_the_reactants_eV": {"rev-vdW-DF2": 1.16, "r²SCAN+rVV10": 1.22, "optB88-vdW": 1.3, "RPBE": 1.31, "range": "0.15 eV, 12% of their mean size (0.14 eV without RPBE)"}, "reaction_energy_eV": {"rev-vdW-DF2": 0.57, "r²SCAN+rVV10": 0.58, "optB88-vdW": 0.7, "RPBE": 0.71, "range": "0.14 eV, 22% of their mean size (0.13 eV without RPBE)", "signs": "agree"}, "rates": {"about": "By transition-state theory, at kT/h over the highest in free energy of the top and the two sides, with no tunnelling, diffusion or count of equivalent paths. Where two fragments meet, a constant is per site, and is to be multiplied by both coverages. The adsorbate's atoms vibrate harmonically on a rigid slab, with imaginary modes and those under 50 cm⁻¹ raised to that, which understates the entropy of what is loosely bound.", "°C": [200, 300, 400], "forward": {"rev-vdW-DF2_zero_point_change_to_the_top_eV": -0.21, "rev-vdW-DF2_prefactor_over_the_top_at_300_°C_per_s": "2.1e+13", "log10_rate_constant_per_s": {"rev-vdW-DF2": [3.1, 5.0, 6.3], "r²SCAN+rVV10": [2.5, 4.5, 5.9], "optB88-vdW": [1.6, 3.7, 5.2], "RPBE": [1.5, 3.6, 5.2], "range": [1.6, 1.4, 1.1], "range_without_RPBE": [1.5, 1.3, 1.1]}}, "backward": {"rev-vdW-DF2_zero_point_change_to_the_top_eV": -0.01, "rev-vdW-DF2_prefactor_over_the_top_at_300_°C_per_s": "7.1e+12", "log10_rate_constant_per_s": {"rev-vdW-DF2": [6.7, 7.8, 8.6], "r²SCAN+rVV10": [6.1, 7.3, 8.2], "optB88-vdW": [6.5, 7.7, 8.5], "RPBE": [6.6, 7.7, 8.5], "range": [0.6, 0.5, 0.4], "range_without_RPBE": [0.6, 0.5, 0.4]}}}, "in_rev-vdW-DF2": {"apart": {"CCHCHC*": "C to 3 Rh (×2); C to 1 Rh (×2)", "CCHCC*": "C to 4 Rh (×2); C to 2 Rh; C to 1 Rh", "H*": "H to 2 Rh"}, "along_the_path": {"before": {"eV_against_the_top_on_the_structures_mesh": -0.8, "parting_C4–H5_Å": 1.1, "bonded": "C to 4 Rh (×2); C to 1 Rh (×2)"}, "top": {"eV_against_the_top_on_the_structures_mesh": 0.0, "parting_C4–H5_Å": 1.64, "bonded": "C to 4 Rh (×2); C to 1 Rh; C to 2 Rh; H to 1 Rh"}, "after": {"eV_against_the_top_on_the_structures_mesh": -0.5, "parting_C4–H5_Å": 3.0, "bonded": "C to 4 Rh (×2); C to 1 Rh; C to 2 Rh; H to 3 Rh"}}, "at_the_top": {"bonds_to_the_slab_Å": {"C1–Rh(s)": [2.07, 2.09, 2.14, 2.28], "C2–Rh(s)": [2.22], "C4–Rh(s)": [2.05, 2.19], "H5–Rh(s)": [1.63], "C6–Rh(s)": [2.08, 2.12, 2.12, 2.25]}, "own_bonds_Å": {"C1–C2": 1.48, "C2–H3": 1.1, "C2–C4": 1.5, "C4–C6": 1.43}, "bader_charge_e": -0.86, "bader_charges_e": {"C1": -0.37, "C2": -0.06, "H3": 0.08, "C4": -0.15, "H5": 0.01, "C6": -0.36}, "work_function_eV": {"clean": 5.15, "with_it": 4.99}, "d_band_centre_of_the_bonded_atoms_when_clean_eV": -1.77, "largest_move_of_a_slab_atom_Å": 0.23, "wavenumbers_cm-1": "794i 259 307 342 349 370 404 423 480 512 643 729 900 1005 1148 1173 1813 2983", "structure_Å": "C1 0.00 0.00 0.21; C2 0.28 1.29 0.87; H3 0.83 1.38 1.82; C4 -0.86 2.20 0.52; H5 -0.67 3.73 1.09; C6 -2.17 1.74 0.20; Rh(s) -0.74 1.34 -1.48; Rh(s) 1.35 -0.37 -1.34; Rh(s) -2.10 -0.37 0.02; Rh(s) -0.05 -2.06 0.06; Rh(s) 1.71 2.16 -0.59; Rh(s) -0.40 3.92 -0.50; Rh(s) -2.82 3.04 -1.35; Rh(s) -4.20 1.30 0.05"}}, "run_times": ["a search for a fragment's poses with the learned potential PET-MAD (78 atoms): 476 s on 16 vCPUs (AMD EPYC).", "a search for a step's saddles with the learned potential PET-MAD (78 atoms): 477 s on 16 vCPUs (Intel Xeon).", "rev-vdW-DF2 search for a saddle and its ends in our DFT code, with the learned potential PET-MAD choosing the steps, 2 runs (78 atoms): 477 to 1,534 s each on 16 vCPUs (AMD EPYC, Intel Xeon).", "rev-vdW-DF2 relaxation of a slab in our DFT code (72 atoms): 34 s on 16 vCPUs (AMD EPYC).", "rev-vdW-DF2 single point on a slab in our DFT code, with a search for lower electronic states, 3 runs (72 to 78 atoms): 25 to 606 s each on 16 vCPUs (AMD EPYC, Intel Xeon).", "r²SCAN+rVV10 single point on a slab in our DFT code, with a search for lower electronic states, 2 runs (72 to 78 atoms): 122 to 266 s each on 16 vCPUs (AMD EPYC, Intel Xeon).", "optB88-vdW single point on a slab in our DFT code, with a search for lower electronic states, 2 runs (72 to 78 atoms): 38 to 160 s each on 16 vCPUs (AMD EPYC, Intel Xeon).", "RPBE single point on a slab in our DFT code, with a search for lower electronic states, 2 runs (72 to 78 atoms): 29 to 128 s each on 16 vCPUs (AMD EPYC, Intel Xeon).", "searches for saddles and their ends with a learned potential, and not DFT (78 atoms): 21 s on one shared H100.", "rev-vdW-DF2 force constants of an adsorbate by finite differences in our DFT code (78 atoms): 923 s on 16 vCPUs (AMD EPYC)."]}